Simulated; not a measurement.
{"material": "amorphous Si₇₃Al₁₅Sr₁₂ oxide", "nominal_atomic_percent": {"Al": 5.35, "O": 64.35, "Si": 26.02, "Sr": 4.28}, "how_its_cells_were_made": "The learned potential PET-MAD-S 1.6 cooled 6 melts of about 100 atoms (starting temperature 4100 to 4500 K) at 91 to 98 K/ps, with its pressure corrected to DFT's, to 45% of their starting temperature, and then to 300 K in a few ps. VASP, in r²SCAN+rVV10 without spin, then relaxed each glass's atoms and volume at 0 K. Springs kept the hot anions from pairing. So fast a quench leaves more disorder than a real glass has, and the composition may really crystallise or unmix.", "cell": "Number 1 of 6. One cell's values scatter about the glass's.", "atoms_in_the_cell": {"Al": 6, "O": 65, "Si": 26, "Sr": 4}, "structure": {"method": "A learned potential's quench, last relaxed in r²SCAN+rVV10 by our DFT code.", "cubic_cell_side_angstrom": 11.268, "positions_angstrom": {"Al": [[9.69, 1.38, 6.74], [5.21, 0.3, 6.45], [6.72, 2.77, 5.87], [1.59, 9.07, 1.04], [1.02, 4.22, 8.79], [6.54, 7.86, 10.22]], "O": [[10.81, 9.56, 6.61], [8.18, 10.27, 9.4], [2.44, 1.31, 9.14], [8.38, 6.42, 4.23], [6.41, 4.43, 5.51], [4.97, 5.9, 7.14], [4.04, 7.28, 2.28], [1.98, 4.63, 10.18], [9.5, 7.32, 8.62], [1.76, 5.79, 3.9], [2.99, 3.87, 2.64], [6.6, 6.74, 2.38], [1.43, 10.37, 8.21], [3.77, 9.03, 5.56], [5.23, 11.13, 4.77], [5.51, 3.26, 2.37], [0.22, 5.64, 8.21], [9.2, 0.16, 5.56], [6.3, 6.34, 9.41], [7.84, 4.37, 2.75], [8.99, 4.92, 7.69], [9.84, 0.66, 2.34], [2.62, 8.06, 0.04], [3.75, 1.38, 2.02], [8.61, 3.23, 9.71], [10.41, 0.46, 8.09], [10.68, 7.58, 11.12], [3.26, 10.38, 3.27], [5.41, 1.99, 6.68], [3.78, 4.6, 5.11], [3.89, 11.1, 7.56], [10.06, 5.1, 10.88], [10.87, 2.51, 6.24], [9.05, 8.85, 4.85], [7.31, 10.49, 0.97], [6.32, 0.28, 9.91], [1.53, 8.14, 2.49], [1.63, 3.22, 4.77], [5.26, 6.66, 4.62], [7.69, 1.98, 1.76], [0.35, 5.91, 1.68], [4.38, 4.48, 9.28], [3.89, 3.24, 0.22], [5.55, 8.98, 3.51], [11.19, 3.04, 9.59], [1.23, 0.71, 2.58], [1.84, 1.12, 6.46], [10.09, 2.75, 0.7], [11.02, 10.31, 4.01], [10.63, 9.45, 9.43], [2.5, 10.63, 0.78], [6.58, 3.98, 8.26], [4.0, 5.82, 0.23], [10.07, 6.73, 6.21], [5.92, 8.99, 8.93], [8.97, 0.77, 11.03], [8.21, 8.12, 10.65], [6.61, 10.87, 7.21], [7.14, 2.17, 4.25], [5.3, 8.08, 0.12], [10.84, 7.22, 3.82], [9.05, 6.4, 1.64], [1.8, 3.55, 7.4], [8.22, 2.47, 7.06], [0.05, 10.05, 1.25]], "Si": [[11.04, 10.24, 8.06], [10.04, 10.08, 5.28], [6.71, 10.38, 8.71], [10.0, 3.55, 10.52], [5.6, 5.26, 8.53], [7.02, 2.99, 2.87], [7.69, 11.02, 10.82], [9.13, 1.54, 1.18], [1.2, 2.64, 6.23], [9.66, 8.18, 9.97], [0.87, 6.78, 2.98], [5.36, 7.39, 3.19], [4.35, 9.83, 4.34], [5.12, 5.37, 5.56], [10.07, 6.14, 7.7], [3.97, 7.39, 0.64], [9.6, 7.29, 4.8], [4.03, 2.96, 1.84], [11.19, 11.0, 2.56], [3.47, 4.61, 10.65], [2.52, 4.39, 4.12], [2.38, 0.42, 7.82], [8.17, 3.68, 8.21], [10.36, 6.24, 0.72], [2.73, 0.15, 2.17], [7.97, 5.97, 2.74]], "Sr": [[0.61, 0.72, 10.56], [4.75, 2.01, 9.15], [7.33, 10.83, 3.34], [3.74, 8.51, 7.77]]}}, "density": {"method": "The volume that VASP's r²SCAN+rVV10 gave after the learned potential's quench.", "known_error": "It was 4% from the measured density (root mean square) in 45 oxide glasses and dense films.", "g_per_cm3": 2.65}, "thermal_conductivity": {"method": "Calculated by the harmonic theory of Allen and Feldman, in r²SCAN+rVV10 without spin, by our plane-wave PAW DFT code. That relaxed the cell's atoms again at its volume, to 0.003 eV/Å, and found its force constants by perturbation theory, at 500 eV and Γ. They were interpolated to 4×4×4 wavevectors, with the long-ranged forces of the Born charges. A mode's diffusivity sums its couplings to the others by the heat flux, and we gave that sum's delta function a Gaussian's standard deviation of 1.4 meV, which is four spacings of the lower half of the modes. The modes have Bose–Einstein statistics, and the structure is frozen at every temperature. Anharmonicity, the long free paths of sound waves, any electrons' heat and a film's interfaces are left out.", "known_error": "It usually reads low, and it failed its check on films. For about 55 bulk oxide glasses at room temperature, it gave a median 0.8 of the measured value, and 0.65 to 1.1 for eight in ten. About a quarter of those were measured as diffusivities, which we multiplied by our own heat capacities. For 19 oxide and nitride films the median was 0.8 too, but that range was 0.5 to 1.6, and it predicted the changes between one laboratory's films no better than assuming none. In–Zn and In–Ga–Zn oxides read 0.45 to 0.75, and no oxide of Hf or Zr could be checked. Other temperatures are nearly unchecked, and the cold values can be much lower still, as Si₃N₄'s was at 100 K.", "at_300_k_w_per_m_k": 0.929, "along_x_y_and_z_at_300_k_w_per_m_k": [0.851, 0.952, 0.984], "by_temperature_w_per_m_k": {"100 K": 0.461, "150 K": 0.642, "200 K": 0.769, "250 K": 0.861, "300 K": 0.929, "400 K": 1.02, "500 K": 1.08, "600 K": 1.12}}, "dielectric_response": {"method": "Perturbation theory in r²SCAN+rVV10 by our DFT code, on a shifted 2×2×2 mesh, with the ions' part from the harmonic modes at Γ. One soft mode can dominate that part in a cell.", "known_error": "These weren't themselves checked against measurements. In 356 oxide cells both constants were a median 2% above those of a method in VASP, whose static constant erred by about 25% against measured oxides. That one was 1.6 to 1.8 times too high for five of nine films with much La or Zr, and only 0.4 to 0.6 of the four highest measured constants, those of Nb₂O₅, SrTa₂O₆, LaLuO₃ and a bismuth borate.", "electronic_dielectric_constant": 2.35, "static_dielectric_constant": 5.58, "mean_born_charges_e": {"Al": 2.67, "O": -1.67, "Si": 3.19, "Sr": 2.44}}, "run_times": ["r²SCAN+rVV10 relaxation, perturbation theory with a field and Allen–Feldman sums in our DFT code (101 atoms): 560 s on 16 vCPUs (AMD EPYC)."]}